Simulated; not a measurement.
{"material": "LaRh₂ on H-terminated diamond(110)", "family": "contacts to diamond", "design": {"semiconductor": "diamond", "face": "(110)", "contact": "LaRh2", "termination": "H"}, "name": "LaRh₂ on H-terminated diamond(110)", "semiconductor": "diamond", "semiconductor_face": "(110)", "contact": "LaRh2", "contact_structure": "relaxed from COD 1539384", "contact_space_group": "Fd-3m", "spin": "none, so any magnetic order is left out", "terminating_element": "H", "segregated_element": null, "method": "Periodic cells of alternating semiconductor and contact, each with two interfaces and its own orientation of the contact, which takes the strain. The learned potential PET-MAD chose each cell's endings and arrangement. Our DFT code then relaxed all but the semiconductor's middle in r²SCAN (PAW, 480 eV). A barrier joins r²SCAN's Fermi level to the bulk's HSE06 band edges through the electrostatic potential in that middle, with spin–orbit coupling in the valence edge. It and the interface energy are means of the cell's two interfaces. The interface energy is against the bulk semiconductor and the strained contact, whose strain energy is the learned potential's, at the chemical potentials given, which are in the middle of any range that is left free, and against the pure element for any added atoms. That with no reservoir has each cell at the potentials that favour it least, of those that the two crystals allow. A relaxation has settled once its forces are under 0.12 eV/Å and the next step promises under 0.03 eV, or once they are under 0.35 eV/Å and two steps have gained under 0.03 eV.", "check_against_measurements": {"summary": "This method failed its comparison with measurements on such contacts. Against published hole barriers of 38 contacts on bare or terminated diamond, it was 0.62 eV off (root mean square), and 0.31 eV too high on average. The difference between two contacts or terminations was 0.66 eV off, which ties with the 0.67 eV of predicting none. Compounds and interface energies are unchecked. That comparison came before terminated faces were made to keep their order, and a rerun of most of those cases was no better. The calculated gap is 5.30 eV, against a measured 5.47 (as quoted by Baumann and Nemanich, Journal of Applied Physics 83, 2072, 1998). So these values are this method's, and aren't known to be a real contact's.", "properties": {}}, "notes": ["every interface is clean and at 0 K; the search lets the outer 3 to 4 Å of each crystal mix, which for a reactive metal can take up most or all of the contact, as that may be only 11 Å thick", "the search is short and can miss the lowest arrangement, and the barriers have no image lowering or band bending", "the k-mesh is shifted to leave out the zone's centre, so states at a band's very edge aren't sampled; a negative barrier means that the Fermi level lies in the band, and its size is rough", "VASP supplied the band edges' small steps from the k-mesh to the true extrema, and the spin–orbit shift", "each face has one terminating atom for each of its outer atoms, and the search favoured arrangements that keep that layer on it under the contact"], "electron_barrier_eV": 3.83, "hole_barrier_eV": 1.46, "hse06_band_gap_eV": 5.3, "interface_energy_J_per_m2": 0.34, "interface_energy_with_no_reservoir_J_per_m2": 0.53, "values_are": "means over the cells", "cells_without_a_result": 0, "barrier_standard_error_eV": 0.29, "barrier_standard_error_is": "from these cells' scatter", "chemical_potentials_against_the_elements_eV": {"C": 0.0, "La": -1.1, "Rh": -0.55}, "cells": [{"contact_face": "(100)", "contact_strains_percent": [-1.3, -6.9], "area_angstrom2": 53.8, "formula": "C180H24La12Rh24", "electron_barrier_eV": 4.39, "hole_barrier_eV": 0.91, "interface_energy_J_per_m2": 0.55, "k_mesh": [4, 4, 1], "largest_force_eV_per_angstrom": 0.215, "relaxation_settled": true, "thickest_mixed_layer_angstrom": 0.0, "contact_atoms": 36, "contact_atoms_over_3.6_angstrom_from_the_semiconductors": 34, "structure_from_the_learned_potential": {"lattice_angstrom": [[0.0, 7.121, 0.0], [-7.553, 0.0, 0.0], [2.276, 3.551, 35.581]], "species": ["Rh", "Rh", "Rh", "Rh", "La", "La", "Rh", "Rh", "Rh", "Rh", "La", "H", "H", "H", "H", "H", "H", "H", "H", "H", "H", "H", "H", "C", "C", "C", "C", "C", "C", "C", "C", "C", "C", "C", "C", "C", "C", "C", "C", "C", "C", "C", "C", "C", "C", "C", "C", "C", "C", "C", "C", "C", "C", "C", "C", "C", "C", "C", "C", "C", "C", "C", "C", "C", "C", "C", "C", "C", "C", "C", "C", "C", "C", "C", "C", "C", "C", "C", "C", "C", "C", "C", "C", "C", "C", "C", "C", "C", "C", "C", "C", "C", "C", "C", "C", "C", "C", "C", "C", "C", "C", "C", "C", "C", "C", "C", "C", "C", "C", "C", "C", "C", "C", "C", "C", "C", "C", "C", "C", "C", "C", "C", "C", "C", "C", "C", "C", "C", "C", "C", "C", "C", "C", "C", "C", "C", "C", "C", "C", "C", "C", "C", "C", "C", "C", "C", "C", "C", "C", "C", "C", "C", "C", "C", "C", "C", "C", "C", "C", "C", "C", "C", "C", "C", "C", "C", "C", "C", "C", "C", "C", "C", "C", "C", "C", "C", "C", "C", "C", "C", "C", "C", "C", "C", "C", "C", "C", "C", "C", "C", "C", "C", "C", "C", "C", "C", "C", "C", "C", "C", "C", "C", "C", "H", "H", "H", "H", "H", "H", "H", "H", "H", "H", "H", "H", "La", "Rh", "Rh", "Rh", "Rh", "La", "La", "Rh", "Rh", "Rh", "Rh", "La", "La", "Rh", "Rh", "Rh", "Rh", "La", "La", "Rh", "Rh", "Rh", "Rh", "La", "La"], "cartesian_positions_angstrom": [[-5.781, 6.724, -15.442], [-1.946, 3.246, -15.382], [-3.874, 1.373, -15.389], [-0.092, 5.065, -15.437], [-1.269, 0.789, -14.165], [-4.282, 3.587, -13.791], [-4.039, 6.572, -13.49], [-1.858, 5.205, -13.47], [-5.961, 1.285, -13.427], [-7.433, 3.434, -13.402], [-6.636, 5.819, -12.465], [-6.287, 1.234, -10.34], [-5.038, 3.225, -10.338], [-3.773, 1.199, -10.33], [-7.561, 3.231, -10.335], [-2.524, 6.792, -10.343], [-2.504, 3.246, -10.328], [-1.258, 1.21, -10.327], [-3.771, 4.781, -10.346], [-1.266, 4.764, -10.337], [-5.0, 6.824, -10.322], [-0.027, 6.871, -10.284], [-6.292, 4.669, -10.258], [-2.518, 6.212, -9.415], [-3.774, 1.796, -9.411], [-5.033, 2.649, -9.404], [-2.516, 2.652, -9.407], [-7.553, 2.652, -9.402], [-5.027, 6.21, -9.408], [-6.293, 1.802, -9.401], [-3.772, 5.359, -9.415], [-1.258, 1.799, -9.404], [-1.263, 5.356, -9.411], [-0.004, 6.207, -9.4], [-6.29, 5.359, -9.395], [-3.775, 0.885, -8.179], [-1.262, 0.885, -8.175], [-2.519, 3.56, -8.175], [-6.294, 0.885, -8.176], [-2.519, -0.003, -8.181], [-5.036, 3.565, -8.177], [-3.776, 4.45, -8.182], [-7.555, 3.562, -8.174], [-5.034, 0.003, -8.177], [-1.26, 4.445, -8.178], [-6.298, 4.448, -8.163], [-7.555, 0.0, -8.167], [-2.518, 2.67, -6.913], [-3.777, 5.336, -6.917], [-1.258, 1.78, -6.915], [-3.777, 1.778, -6.917], [-5.034, 2.672, -6.918], [-6.294, 1.781, -6.916], [-5.036, 6.231, -6.916], [-0.001, 2.671, -6.914], [-6.295, 5.34, -6.911], [-1.261, 5.335, -6.916], [-2.518, 6.23, -6.92], [-7.556, 6.228, -6.908], [-2.52, 3.556, -5.656], [-7.553, 3.559, -5.658], [-5.038, -0.001, -5.662], [-5.033, 3.556, -5.659], [-3.777, 0.888, -5.659], [-1.261, 4.448, -5.659], [-3.775, 4.452, -5.658], [-1.258, 0.888, -5.659], [-6.292, 4.451, -5.658], [-7.553, 7.118, -5.655], [-2.517, -0.004, -5.663], [-6.296, 0.891, -5.659], [0.004, 2.669, -4.402], [-5.037, 2.667, -4.403], [-5.036, 6.233, -4.405], [-3.774, 1.782, -4.404], [-1.261, 5.34, -4.405], [-1.255, 1.78, -4.404], [-3.777, 5.343, -4.403], [-2.514, 2.667, -4.402], [-0.001, 6.229, -4.401], [-2.518, 6.232, -4.404], [-6.294, 5.341, -4.403], [-6.294, 1.778, -4.402], [0.0, 0.0, -3.147], [-1.259, 4.451, -3.147], [0.0, 3.561, -3.147], [-1.259, 0.89, -3.147], [-5.036, 0.0, -3.147], [-6.294, 4.451, -3.147], [-5.036, 3.561, -3.147], [-6.294, 0.89, -3.147], [-2.518, 0.0, -3.147], [-3.777, 4.451, -3.147], [-2.518, 3.561, -3.147], [-3.777, 0.89, -3.147], [-6.294, 1.78, -1.888], [0.0, 6.231, -1.888], [-6.294, 5.341, -1.888], [0.0, 2.67, -1.888], [-3.777, 1.78, -1.888], [-5.036, 6.231, -1.888], [-3.777, 5.341, -1.888], [-5.036, 2.67, -1.888], [-1.259, 1.78, -1.888], [-2.518, 6.231, -1.888], [-1.259, 5.341, -1.888], [-2.518, 2.67, -1.888], [-5.036, 3.561, -0.629], [-6.294, 0.89, -0.629], [-5.036, 0.0, -0.629], [-6.294, 4.451, -0.629], [-2.518, 3.561, -0.629], [-3.777, 0.89, -0.629], [-2.518, 0.0, -0.629], [-3.777, 4.451, -0.629], [0.0, 3.561, -0.629], [-1.259, 0.89, -0.629], [0.0, 0.0, -0.629], [-1.259, 4.451, -0.629], [-3.777, 5.341, 0.629], [-5.036, 2.67, 0.629], [-3.777, 1.78, 0.629], [-5.036, 6.231, 0.629], [-1.259, 5.341, 0.629], [-2.518, 2.67, 0.629], [-1.259, 1.78, 0.629], [-2.518, 6.231, 0.629], [-6.294, 5.341, 0.629], [-7.553, 2.67, 0.629], [-6.294, 1.78, 0.629], [-7.553, 6.231, 0.629], [-2.518, 0.0, 1.888], [-3.777, 4.451, 1.888], [-2.518, 3.561, 1.888], [-3.777, 0.89, 1.888], [0.0, 0.0, 1.888], [-1.259, 4.451, 1.888], [0.0, 3.561, 1.888], [-1.259, 0.89, 1.888], [-5.036, 0.0, 1.888], [-6.294, 4.451, 1.888], [-5.036, 3.561, 1.888], [-6.294, 0.89, 1.888], [-1.259, 1.78, 3.147], [-2.518, 6.231, 3.147], [-1.259, 5.341, 3.147], [-2.518, 2.67, 3.147], [-6.294, 1.78, 3.147], [-7.553, 6.231, 3.147], [-6.294, 5.341, 3.147], [-7.553, 2.67, 3.147], [-3.777, 1.78, 3.147], [-5.036, 6.231, 3.147], [-3.777, 5.341, 3.147], [-5.036, 2.67, 3.147], [-0.002, 3.564, 4.402], [-1.26, 0.893, 4.405], [-5.036, 3.557, 4.403], [-6.294, 4.454, 4.403], [-3.778, 0.893, 4.406], [-2.516, 3.563, 4.404], [-3.778, 4.45, 4.406], [-1.259, 4.458, 4.408], [-7.551, -0.003, 4.408], [-2.52, -0.002, 4.408], [-6.293, 0.892, 4.404], [-5.035, -0.003, 4.408], [-1.258, 1.783, 5.661], [-7.553, 2.674, 5.656], [-2.518, 2.674, 5.666], [-2.52, 6.231, 5.666], [-1.263, 5.342, 5.666], [-3.774, 5.334, 5.662], [-0.003, 6.23, 5.665], [-3.778, 1.781, 5.662], [-5.036, 2.674, 5.662], [-6.292, 1.781, 5.662], [-6.295, 5.336, 5.667], [-5.034, 6.227, 5.664], [-1.258, 0.888, 6.913], [-7.555, 3.566, 6.914], [-2.517, 0.005, 6.919], [-7.552, -0.0, 6.922], [-1.259, 4.449, 6.915], [-5.035, 0.004, 6.916], [-6.294, 0.888, 6.918], [-3.776, 0.89, 6.924], [-3.776, 4.449, 6.921], [-6.297, 4.447, 6.922], [-2.514, 3.567, 6.925], [-5.037, 3.566, 6.921], [-2.519, 6.213, 8.146], [-1.263, 1.802, 8.144], [-7.552, 6.212, 8.149], [-7.548, 2.655, 8.144], [-6.293, 5.357, 8.149], [-1.258, 5.358, 8.144], [-3.777, 1.8, 8.154], [-3.778, 5.356, 8.153], [-6.297, 1.794, 8.155], [-5.038, 6.214, 8.146], [-2.524, 2.653, 8.157], [-5.04, 2.655, 8.152], [-7.522, 3.328, 9.022], [-1.292, 1.122, 9.016], [-6.288, 1.195, 9.077], [-2.511, 6.794, 9.076], [-3.775, 4.763, 9.074], [-5.049, 6.813, 9.064], [-6.287, 4.776, 9.076], [-2.534, 3.259, 9.075], [-3.781, 1.206, 9.073], [-1.27, 4.778, 9.077], [-7.545, 6.79, 9.082], [-5.033, 3.248, 9.072], [-0.696, 2.233, 11.222], [-7.488, 6.994, 12.167], [-1.404, 4.832, 12.2], [-3.314, 2.994, 12.259], [-5.512, 1.655, 12.261], [-3.036, 7.18, 12.628], [-6.085, 4.36, 12.914], [-1.575, 3.152, 14.207], [-5.415, 6.795, 14.148], [-7.28, 1.48, 14.222], [-3.491, 4.919, 14.16], [-4.396, 2.284, 15.114], [-0.708, 5.931, 15.068], [-7.266, 3.262, 16.164], [-3.478, 6.768, 16.096], [-5.388, 4.999, 16.119], [-1.594, 1.41, 16.187], [-2.547, 4.116, 17.18], [-6.324, 0.541, 17.179], [-5.378, 3.266, 18.193], [-1.613, 6.767, 18.249], [-7.258, 4.997, 18.237], [-3.506, 1.412, 18.16], [-4.372, 5.948, 19.298], [-0.709, 2.269, 19.248]]}, "structure_relaxed_in_r2scan": {"lattice_angstrom": [[0.0, 7.121, 0.0], [-7.553, 0.0, 0.0], [2.188, 3.498, 35.827]], "species": ["Rh", "Rh", "Rh", "Rh", "La", "La", "Rh", "Rh", "Rh", "Rh", "La", "H", "H", "H", "H", "H", "H", "H", "H", "H", "H", "H", "H", "C", "C", "C", "C", "C", "C", "C", "C", "C", "C", "C", "C", "C", "C", "C", "C", "C", "C", "C", "C", "C", "C", "C", "C", "C", "C", "C", "C", "C", "C", "C", "C", "C", "C", "C", "C", "C", "C", "C", "C", "C", "C", "C", "C", "C", "C", "C", "C", "C", "C", "C", "C", "C", "C", "C", "C", "C", "C", "C", "C", "C", "C", "C", "C", "C", "C", "C", "C", "C", "C", "C", "C", "C", "C", "C", "C", "C", "C", "C", "C", "C", "C", "C", "C", "C", "C", "C", "C", "C", "C", "C", "C", "C", "C", "C", "C", "C", "C", "C", "C", "C", "C", "C", "C", "C", "C", "C", "C", "C", "C", "C", "C", "C", "C", "C", "C", "C", "C", "C", "C", "C", "C", "C", "C", "C", "C", "C", "C", "C", "C", "C", "C", "C", "C", "C", "C", "C", "C", "C", "C", "C", "C", "C", "C", "C", "C", "C", "C", "C", "C", "C", "C", "C", "C", "C", "C", "C", "C", "C", "C", "C", "C", "C", "C", "C", "C", "C", "C", "C", "C", "C", "C", "C", "C", "C", "C", "C", "C", "C", "C", "H", "H", "H", "H", "H", "H", "H", "H", "H", "H", "H", "H", "La", "Rh", "Rh", "Rh", "Rh", "La", "La", "Rh", "Rh", "Rh", "Rh", "La", "La", "Rh", "Rh", "Rh", "Rh", "La", "La", "Rh", "Rh", "Rh", "Rh", "La", "La"], "cartesian_positions_angstrom": [[-5.741, 6.783, -15.627], [-1.903, 3.303, -15.512], [-3.809, 1.407, -15.511], [0.009, 5.062, -15.604], [-1.253, 0.852, -14.268], [-4.38, 3.776, -14.079], [-4.146, 6.559, -13.562], [-1.817, 5.407, -13.708], [-5.893, 1.443, -13.686], [-7.467, 3.571, -13.419], [-6.637, 5.868, -12.564], [-6.292, 1.23, -10.352], [-5.034, 3.221, -10.347], [-3.782, 1.217, -10.349], [-7.56, 3.225, -10.352], [-2.525, 6.798, -10.343], [-2.509, 3.243, -10.333], [-1.256, 1.214, -10.344], [-3.76, 4.775, -10.339], [-1.272, 4.765, -10.342], [-5.005, 6.819, -10.33], [-0.03, 6.861, -10.296], [-6.286, 4.71, -10.295], [-2.518, 6.216, -9.419], [-3.776, 1.795, -9.421], [-5.035, 2.648, -9.415], [-2.518, 2.651, -9.414], [-7.555, 2.652, -9.418], [-5.028, 6.212, -9.415], [-6.296, 1.8, -9.418], [-3.771, 5.358, -9.414], [-1.26, 1.796, -9.418], [-1.264, 5.356, -9.419], [-0.005, 6.209, -9.408], [-6.292, 5.363, -9.409], [-3.773, 0.887, -8.186], [-1.258, 0.886, -8.185], [-2.517, 3.565, -8.185], [-6.292, 0.888, -8.188], [-2.516, -0.0, -8.185], [-5.033, 3.561, -8.184], [-3.776, 4.448, -8.184], [-7.553, 3.561, -8.185], [-5.034, 0.003, -8.182], [-1.257, 4.448, -8.184], [-6.294, 4.447, -8.176], [-7.551, 0.004, -8.18], [-2.515, 2.672, -6.923], [-3.776, 5.34, -6.924], [-1.259, 1.775, -6.921], [-3.774, 1.776, -6.923], [-5.034, 2.668, -6.925], [-6.296, 1.78, -6.926], [-5.035, 6.232, -6.918], [-0.003, 2.67, -6.922], [-6.292, 5.338, -6.916], [-1.257, 5.34, -6.922], [-2.516, 6.233, -6.921], [-7.55, 6.231, -6.919], [-2.514, 3.561, -5.664], [-7.553, 3.558, -5.664], [-5.036, 0.002, -5.661], [-5.032, 3.557, -5.667], [-3.774, 0.889, -5.662], [-1.256, 4.451, -5.665], [-3.774, 4.45, -5.665], [-1.258, 0.888, -5.661], [-6.292, 4.446, -5.661], [-7.55, 7.122, -5.663], [-2.516, -0.002, -5.661], [-6.293, 0.894, -5.664], [0.001, 2.671, -4.404], [-5.036, 2.671, -4.405], [-5.037, 6.231, -4.404], [-3.777, 1.78, -4.405], [-1.26, 5.339, -4.406], [-1.258, 1.781, -4.405], [-3.778, 5.34, -4.406], [-2.518, 2.671, -4.406], [-0.001, 6.23, -4.405], [-2.518, 6.229, -4.404], [-6.295, 5.34, -4.406], [-6.295, 1.781, -4.404], [0.0, 0.0, -3.147], [-1.259, 4.451, -3.147], [0.0, 3.561, -3.147], [-1.259, 0.89, -3.147], [-5.036, 0.0, -3.147], [-6.294, 4.451, -3.147], [-5.036, 3.561, -3.147], [-6.294, 0.89, -3.147], [-2.518, 0.0, -3.147], [-3.777, 4.451, -3.147], [-2.518, 3.561, -3.147], [-3.777, 0.89, -3.147], [-6.294, 1.78, -1.888], [0.0, 6.231, -1.888], [-6.294, 5.341, -1.888], [0.0, 2.67, -1.888], [-3.777, 1.78, -1.888], [-5.036, 6.231, -1.888], [-3.777, 5.341, -1.888], [-5.036, 2.67, -1.888], [-1.259, 1.78, -1.888], [-2.518, 6.231, -1.888], [-1.259, 5.341, -1.888], [-2.518, 2.67, -1.888], [-5.036, 3.561, -0.629], [-6.294, 0.89, -0.629], [-5.036, 0.0, -0.629], [-6.294, 4.451, -0.629], [-2.518, 3.561, -0.629], [-3.777, 0.89, -0.629], [-2.518, 0.0, -0.629], [-3.777, 4.451, -0.629], [0.0, 3.561, -0.629], [-1.259, 0.89, -0.629], [0.0, 0.0, -0.629], [-1.259, 4.451, -0.629], [-3.777, 5.341, 0.629], [-5.036, 2.67, 0.629], [-3.777, 1.78, 0.629], [-5.036, 6.231, 0.629], [-1.259, 5.341, 0.629], [-2.518, 2.67, 0.629], [-1.259, 1.78, 0.629], [-2.518, 6.231, 0.629], [-6.294, 5.341, 0.629], [-7.553, 2.67, 0.629], [-6.294, 1.78, 0.629], [-7.553, 6.231, 0.629], [-2.518, 0.0, 1.888], [-3.777, 4.451, 1.888], [-2.518, 3.561, 1.888], [-3.777, 0.89, 1.888], [0.0, 0.0, 1.888], [-1.259, 4.451, 1.888], [0.0, 3.561, 1.888], [-1.259, 0.89, 1.888], [-5.036, 0.0, 1.888], [-6.294, 4.451, 1.888], [-5.036, 3.561, 1.888], [-6.294, 0.89, 1.888], [-1.259, 1.78, 3.147], [-2.518, 6.231, 3.147], [-1.259, 5.341, 3.147], [-2.518, 2.67, 3.147], [-6.294, 1.78, 3.147], [-7.553, 6.231, 3.147], [-6.294, 5.341, 3.147], [-7.553, 2.67, 3.147], [-3.777, 1.78, 3.147], [-5.036, 6.231, 3.147], [-3.777, 5.341, 3.147], [-5.036, 2.67, 3.147], [-0.001, 3.561, 4.405], [-1.26, 0.89, 4.404], [-5.038, 3.56, 4.403], [-6.296, 4.452, 4.405], [-3.78, 0.888, 4.404], [-2.518, 3.56, 4.407], [-3.778, 4.45, 4.406], [-1.261, 4.452, 4.409], [-7.554, -0.002, 4.407], [-2.519, -0.0, 4.407], [-6.294, 0.887, 4.403], [-5.036, -0.004, 4.408], [-1.261, 1.78, 5.662], [-7.555, 2.672, 5.665], [-2.521, 2.672, 5.668], [-2.516, 6.233, 5.664], [-1.257, 5.34, 5.669], [-3.774, 5.339, 5.665], [0.003, 6.233, 5.667], [-3.779, 1.776, 5.665], [-5.037, 2.673, 5.663], [-6.295, 1.776, 5.663], [-6.292, 5.339, 5.666], [-5.034, 6.233, 5.668], [-1.258, 0.885, 6.92], [-7.553, 3.57, 6.922], [-2.518, -0.0, 6.927], [-7.551, 0.001, 6.931], [-1.262, 4.449, 6.929], [-5.034, 0.0, 6.929], [-6.293, 0.886, 6.927], [-3.776, 0.884, 6.928], [-3.78, 4.452, 6.928], [-6.291, 4.449, 6.926], [-2.521, 3.568, 6.928], [-5.035, 3.562, 6.928], [-2.52, 6.212, 8.158], [-1.262, 1.803, 8.151], [-7.555, 6.211, 8.159], [-7.547, 2.648, 8.145], [-6.297, 5.357, 8.157], [-1.26, 5.36, 8.159], [-3.778, 1.794, 8.156], [-3.779, 5.357, 8.161], [-6.286, 1.799, 8.158], [-5.038, 6.212, 8.159], [-2.524, 2.653, 8.157], [-5.03, 2.654, 8.158], [-7.527, 3.302, 9.031], [-1.279, 1.144, 9.034], [-6.273, 1.201, 9.077], [-2.52, 6.79, 9.086], [-3.777, 4.767, 9.081], [-5.041, 6.799, 9.08], [-6.289, 4.779, 9.086], [-2.536, 3.255, 9.074], [-3.785, 1.209, 9.079], [-1.271, 4.789, 9.093], [-7.553, 6.785, 9.093], [-5.02, 3.238, 9.082], [-0.691, 2.253, 11.285], [-7.39, 7.051, 12.142], [-1.458, 4.949, 12.383], [-3.177, 2.919, 12.289], [-5.525, 1.802, 12.433], [-2.895, 7.308, 12.89], [-6.064, 4.366, 12.96], [-1.55, 3.201, 14.342], [-5.403, 6.824, 14.232], [-7.375, 1.396, 14.323], [-3.54, 4.88, 14.235], [-4.435, 2.305, 15.287], [-0.682, 5.893, 15.202], [-7.268, 3.224, 16.23], [-3.481, 6.733, 16.203], [-5.427, 4.991, 16.222], [-1.622, 1.398, 16.286], [-2.571, 4.129, 17.273], [-6.352, 0.5, 17.276], [-5.411, 3.256, 18.327], [-1.65, 6.758, 18.35], [-7.289, 4.976, 18.324], [-3.55, 1.39, 18.236], [-4.444, 5.915, 19.355], [-0.727, 2.293, 19.263]]}}, {"contact_face": "(100)", "contact_strains_percent": [-1.3, -6.9], "area_angstrom2": 53.8, "formula": "C168H24La16Rh28", "electron_barrier_eV": 3.69, "hole_barrier_eV": 1.61, "interface_energy_J_per_m2": 0.29, "k_mesh": [6, 4, 1], "largest_force_eV_per_angstrom": 0.285, "relaxation_settled": true, "thickest_mixed_layer_angstrom": 0.0, "contact_atoms": 44, "contact_atoms_over_3.6_angstrom_from_the_semiconductors": 40, "structure_from_the_learned_potential": {"lattice_angstrom": [[5.035, 0.0, 0.0], [0.0, 10.682, 0.0], [-0.091, -1.582, 36.888]], "species": ["Rh", "Rh", "Rh", "Rh", "La", "La", "Rh", "Rh", "Rh", "Rh", "La", "La", "H", "H", "H", "H", "H", "H", "H", "H", "H", "H", "H", "H", "C", "C", "C", "C", "C", "C", "C", "C", "C", "C", "C", "C", "C", "C", "C", "C", "C", "C", "C", "C", "C", "C", "C", "C", "C", "C", "C", "C", "C", "C", "C", "C", "C", "C", "C", "C", "C", "C", "C", "C", "C", "C", "C", "C", "C", "C", "C", "C", "C", "C", "C", "C", "C", "C", "C", "C", "C", "C", "C", "C", "C", "C", "C", "C", "C", "C", "C", "C", "C", "C", "C", "C", "C", "C", "C", "C", "C", "C", "C", "C", "C", "C", "C", "C", "C", "C", "C", "C", "C", "C", "C", "C", "C", "C", "C", "C", "C", "C", "C", "C", "C", "C", "C", "C", "C", "C", "C", "C", "C", "C", "C", "C", "C", "C", "C", "C", "C", "C", "C", "C", "C", "C", "C", "C", "C", "C", "C", "C", "C", "C", "C", "C", "C", "C", "C", "C", "C", "C", "C", "C", "C", "C", "C", "C", "C", "C", "C", "C", "C", "C", "C", "C", "C", "C", "C", "C", "C", "C", "C", "C", "C", "C", "C", "C", "C", "C", "C", "C", "H", "H", "H", "H", "H", "H", "H", "H", "H", "H", "H", "H", "La", "La", "Rh", "Rh", "Rh", "Rh", "La", "La", "Rh", "Rh", "Rh", "Rh", "La", "La", "Rh", "Rh", "Rh", "Rh", "La", "La", "Rh", "Rh", "Rh", "Rh", "La", "La", "Rh", "Rh", "Rh", "Rh", "La", "La"], "cartesian_positions_angstrom": [[4.286, 8.4, -14.379], [2.048, 3.118, -14.368], [4.56, 3.005, -14.282], [1.774, 8.456, -14.275], [0.654, 5.758, -13.466], [0.652, 0.395, -13.26], [3.334, 4.464, -12.363], [3.219, 1.72, -12.326], [3.023, 7.02, -12.356], [3.109, 9.768, -12.325], [1.252, 3.249, -11.297], [0.01, 8.234, -11.264], [3.773, 1.445, -9.08], [2.519, 10.125, -9.085], [3.758, 5.026, -9.08], [2.533, 6.555, -9.087], [1.276, 5.047, -9.076], [5.022, 10.12, -9.077], [1.272, 1.454, -9.072], [5.024, 6.51, -9.07], [2.58, 2.935, -9.049], [3.714, 8.645, -9.044], [1.329, 8.64, -9.042], [4.966, 2.936, -9.041], [1.255, 4.422, -8.165], [0.0, 7.146, -8.165], [3.772, 4.439, -8.155], [3.773, 0.872, -8.147], [2.518, 0.016, -8.152], [2.524, 7.132, -8.155], [2.52, 3.574, -8.152], [3.77, 7.998, -8.152], [1.271, 7.992, -8.151], [5.032, 0.022, -8.144], [5.023, 3.579, -8.147], [1.26, 0.865, -8.142], [1.26, 5.339, -6.926], [5.036, 6.226, -6.925], [2.517, 6.225, -6.924], [0.001, 9.786, -6.921], [2.52, 9.786, -6.922], [3.776, 1.787, -6.921], [3.774, 5.344, -6.921], [2.516, 2.668, -6.917], [3.778, 8.902, -6.919], [1.255, 1.785, -6.92], [5.033, 2.67, -6.917], [1.261, 8.904, -6.917], [0.002, 7.119, -5.662], [2.516, 7.119, -5.663], [2.521, 3.561, -5.662], [1.261, 4.45, -5.66], [3.778, 8.007, -5.663], [2.52, 10.683, -5.665], [3.775, 0.894, -5.662], [3.777, 4.452, -5.659], [-0.002, 10.681, -5.664], [1.26, 0.889, -5.662], [5.034, 3.564, -5.661], [1.257, 8.009, -5.663], [3.779, 5.34, -4.405], [5.036, 6.228, -4.406], [1.258, 5.34, -4.4], [1.262, 1.782, -4.406], [2.518, 6.228, -4.403], [3.777, 1.785, -4.404], [3.775, 8.899, -4.406], [2.519, 2.672, -4.405], [2.517, 9.792, -4.41], [1.257, 8.9, -4.404], [0.002, 2.67, -4.403], [5.033, 9.792, -4.402], [0.0, 7.121, -3.147], [3.777, 4.451, -3.147], [0.0, 0.0, -3.147], [3.777, 8.011, -3.147], [0.0, 3.561, -3.147], [3.777, 0.89, -3.147], [2.518, 7.121, -3.147], [1.259, 4.451, -3.147], [2.518, 0.0, -3.147], [1.259, 8.011, -3.147], [2.518, 3.561, -3.147], [1.259, 0.89, -3.147], [1.259, 8.902, -1.888], [0.0, 6.231, -1.888], [1.259, 1.78, -1.888], [0.0, 9.792, -1.888], [1.259, 5.341, -1.888], [0.0, 2.67, -1.888], [3.777, 8.902, -1.888], [2.518, 6.231, -1.888], [3.777, 1.78, -1.888], [2.518, 9.792, -1.888], [3.777, 5.341, -1.888], [2.518, 2.67, -1.888], [2.518, 0.0, -0.629], [1.259, 8.011, -0.629], [2.518, 3.561, -0.629], [1.259, 0.89, -0.629], [2.518, 7.121, -0.629], [1.259, 4.451, -0.629], [0.0, 0.0, -0.629], [3.777, 8.011, -0.629], [0.0, 3.561, -0.629], [3.777, 0.89, -0.629], [0.0, 7.121, -0.629], [3.777, 4.451, -0.629], [3.777, 1.78, 0.629], [2.518, 9.792, 0.629], [3.777, 5.341, 0.629], [2.518, 2.67, 0.629], [3.777, 8.902, 0.629], [2.518, 6.231, 0.629], [1.259, 1.78, 0.629], [0.0, 9.792, 0.629], [1.259, 5.341, 0.629], [0.0, 2.67, 0.629], [1.259, 8.902, 0.629], [0.0, 6.231, 0.629], [0.0, 3.561, 1.888], [3.777, 0.89, 1.888], [0.0, 7.121, 1.888], [3.777, 4.451, 1.888], [0.0, 0.0, 1.888], [3.777, 8.011, 1.888], [2.518, 3.561, 1.888], [1.259, 0.89, 1.888], [2.518, 7.121, 1.888], [1.259, 4.451, 1.888], [2.518, 0.0, 1.888], [1.259, 8.011, 1.888], [1.259, 5.341, 3.147], [0.0, 2.67, 3.147], [1.259, 8.902, 3.147], [0.0, 6.231, 3.147], [1.259, 1.78, 3.147], [0.0, 9.792, 3.147], [3.777, 5.341, 3.147], [2.518, 2.67, 3.147], [3.777, 8.902, 3.147], [2.518, 6.231, 3.147], [3.777, 1.78, 3.147], [2.518, 9.792, 3.147], [3.779, 8.011, 4.406], [1.258, 0.892, 4.405], [3.78, 4.451, 4.406], [3.774, 0.891, 4.406], [1.259, 8.011, 4.4], [5.034, 0.001, 4.406], [0.0, 7.121, 4.4], [5.037, 3.562, 4.405], [1.259, 4.451, 4.404], [2.52, 7.123, 4.401], [2.517, -0.001, 4.405], [2.52, 3.564, 4.405], [3.777, 8.901, 5.66], [1.26, 8.897, 5.664], [5.036, 9.789, 5.664], [5.037, 6.231, 5.656], [2.519, 9.79, 5.662], [3.776, 1.784, 5.661], [1.262, 5.344, 5.66], [-0.0, 2.673, 5.663], [1.261, 1.783, 5.665], [2.522, 6.232, 5.657], [3.778, 5.342, 5.662], [2.519, 2.674, 5.665], [0.004, 7.121, 6.917], [3.782, 0.89, 6.919], [0.003, 0.002, 6.92], [2.516, 7.121, 6.915], [3.778, 8.003, 6.918], [1.259, 8.005, 6.921], [1.259, 0.887, 6.919], [2.521, 0.006, 6.919], [0.001, 3.571, 6.925], [1.261, 4.45, 6.92], [2.518, 3.57, 6.922], [3.777, 4.454, 6.928], [3.782, 8.926, 8.135], [0.004, 6.216, 8.149], [0.005, 9.772, 8.147], [1.262, 8.916, 8.15], [2.52, 9.772, 8.145], [3.785, 1.801, 8.151], [2.513, 6.214, 8.15], [1.256, 1.801, 8.144], [0.005, 2.66, 8.151], [1.257, 5.356, 8.156], [2.518, 2.649, 8.156], [3.777, 5.371, 8.167], [2.462, 6.849, 9.049], [3.835, 1.168, 9.054], [0.057, 6.846, 9.052], [1.22, 1.158, 9.04], [2.51, 3.284, 9.057], [3.776, 8.333, 9.062], [2.509, 10.368, 9.069], [3.788, 4.754, 9.08], [-0.003, 10.347, 9.078], [0.015, 3.254, 9.072], [1.251, 8.338, 9.081], [1.25, 4.773, 9.084], [2.422, 1.65, 11.352], [3.757, 6.649, 11.378], [0.575, 8.16, 12.402], [0.431, 2.86, 12.43], [0.483, 0.113, 12.427], [0.762, 5.419, 12.482], [3.065, 9.487, 13.355], [3.096, 4.141, 13.554], [1.976, 6.935, 14.365], [4.204, 1.451, 14.378], [1.683, 1.487, 14.461], [4.496, 6.745, 14.488], [0.577, 4.151, 15.554], [0.551, 9.496, 15.457], [3.022, 0.141, 16.434], [3.11, 5.499, 16.463], [3.045, 2.808, 16.464], [3.149, 8.168, 16.447], [0.531, 1.459, 17.447], [0.596, 6.854, 17.449], [4.345, 9.561, 18.499], [4.338, 4.14, 18.483], [1.825, 9.441, 18.487], [1.819, 4.172, 18.502], [3.096, 1.463, 19.539], [3.061, 6.858, 19.54], [0.513, 8.174, 20.545], [0.586, 2.814, 20.522], [0.62, 0.148, 20.547], [0.529, 5.506, 20.517], [3.079, 9.505, 21.532], [3.081, 4.162, 21.436]]}, "structure_relaxed_in_r2scan": {"lattice_angstrom": [[5.035, 0.0, 0.0], [0.0, 10.682, 0.0], [-0.074, -1.594, 37.171]], "species": ["Rh", "Rh", "Rh", "Rh", "La", "La", "Rh", "Rh", "Rh", "Rh", "La", "La", "H", "H", "H", "H", "H", "H", "H", "H", "H", "H", "H", "H", "C", "C", "C", "C", "C", "C", "C", "C", "C", "C", "C", "C", "C", "C", "C", "C", "C", "C", "C", "C", "C", "C", "C", "C", "C", "C", "C", "C", "C", "C", "C", "C", "C", "C", "C", "C", "C", "C", "C", "C", "C", "C", "C", "C", "C", "C", "C", "C", "C", "C", "C", "C", "C", "C", "C", "C", "C", "C", "C", "C", "C", "C", "C", "C", "C", "C", "C", "C", "C", "C", "C", "C", "C", "C", "C", "C", "C", "C", "C", "C", "C", "C", "C", "C", "C", "C", "C", "C", "C", "C", "C", "C", "C", "C", "C", "C", "C", "C", "C", "C", "C", "C", "C", "C", "C", "C", "C", "C", "C", "C", "C", "C", "C", "C", "C", "C", "C", "C", "C", "C", "C", "C", "C", "C", "C", "C", "C", "C", "C", "C", "C", "C", "C", "C", "C", "C", "C", "C", "C", "C", "C", "C", "C", "C", "C", "C", "C", "C", "C", "C", "C", "C", "C", "C", "C", "C", "C", "C", "C", "C", "C", "C", "C", "C", "C", "C", "C", "C", "H", "H", "H", "H", "H", "H", "H", "H", "H", "H", "H", "H", "La", "La", "Rh", "Rh", "Rh", "Rh", "La", "La", "Rh", "Rh", "Rh", "Rh", "La", "La", "Rh", "Rh", "Rh", "Rh", "La", "La", "Rh", "Rh", "Rh", "Rh", "La", "La", "Rh", "Rh", "Rh", "Rh", "La", "La"], "cartesian_positions_angstrom": [[4.305, 8.404, -14.544], [2.018, 3.083, -14.551], [4.526, 3.064, -14.498], [1.797, 8.442, -14.504], [0.643, 5.75, -13.614], [0.646, 0.405, -13.554], [3.253, 4.448, -12.545], [3.224, 1.716, -12.525], [3.068, 7.049, -12.543], [3.099, 9.782, -12.523], [1.189, 3.122, -11.506], [0.087, 8.376, -11.498], [3.777, 1.45, -9.085], [2.52, 10.132, -9.089], [3.772, 5.024, -9.076], [2.529, 6.554, -9.078], [1.268, 5.039, -9.069], [5.027, 10.141, -9.085], [1.272, 1.45, -9.079], [5.028, 6.527, -9.067], [2.559, 2.964, -9.062], [3.736, 8.602, -9.063], [1.303, 8.616, -9.048], [4.986, 2.956, -9.047], [1.26, 4.425, -8.159], [-0.0, 7.147, -8.161], [3.774, 4.437, -8.154], [3.777, 0.876, -8.154], [2.519, 0.02, -8.155], [2.518, 7.136, -8.154], [2.524, 3.578, -8.153], [3.77, 7.989, -8.154], [1.266, 7.99, -8.148], [5.036, 0.026, -8.148], [5.028, 3.584, -8.149], [1.261, 0.872, -8.149], [1.259, 5.34, -6.929], [5.036, 6.232, -6.927], [2.519, 6.228, -6.928], [-0.0, 9.79, -6.926], [2.522, 9.79, -6.926], [3.78, 1.788, -6.926], [3.779, 5.342, -6.926], [2.516, 2.665, -6.924], [3.779, 8.903, -6.927], [1.257, 1.785, -6.923], [5.038, 2.67, -6.924], [1.262, 8.907, -6.924], [0.002, 7.122, -5.662], [2.517, 7.12, -5.665], [2.517, 3.56, -5.664], [1.261, 4.451, -5.665], [3.777, 8.01, -5.666], [2.517, 10.681, -5.666], [3.775, 0.892, -5.667], [3.774, 4.451, -5.664], [0.002, 10.682, -5.666], [1.261, 0.894, -5.663], [5.036, 3.564, -5.66], [1.259, 8.013, -5.661], [3.776, 5.339, -4.404], [5.035, 6.23, -4.406], [1.256, 5.338, -4.406], [1.258, 1.783, -4.405], [2.515, 6.229, -4.409], [3.775, 1.78, -4.409], [3.778, 8.901, -4.407], [2.518, 2.673, -4.406], [2.519, 9.792, -4.406], [1.258, 8.906, -4.406], [-0.002, 2.671, -4.402], [5.034, 9.794, -4.406], [0.0, 7.121, -3.147], [3.777, 4.451, -3.147], [0.0, 0.0, -3.147], [3.777, 8.011, -3.147], [0.0, 3.561, -3.147], [3.777, 0.89, -3.147], [2.518, 7.121, -3.147], [1.259, 4.451, -3.147], [2.518, 0.0, -3.147], [1.259, 8.011, -3.147], [2.518, 3.561, -3.147], [1.259, 0.89, -3.147], [1.259, 8.902, -1.888], [0.0, 6.231, -1.888], [1.259, 1.78, -1.888], [0.0, 9.792, -1.888], [1.259, 5.341, -1.888], [0.0, 2.67, -1.888], [3.777, 8.902, -1.888], [2.518, 6.231, -1.888], [3.777, 1.78, -1.888], [2.518, 9.792, -1.888], [3.777, 5.341, -1.888], [2.518, 2.67, -1.888], [2.518, 0.0, -0.629], [1.259, 8.011, -0.629], [2.518, 3.561, -0.629], [1.259, 0.89, -0.629], [2.518, 7.121, -0.629], [1.259, 4.451, -0.629], [0.0, 0.0, -0.629], [3.777, 8.011, -0.629], [0.0, 3.561, -0.629], [3.777, 0.89, -0.629], [0.0, 7.121, -0.629], [3.777, 4.451, -0.629], [3.777, 1.78, 0.629], [2.518, 9.792, 0.629], [3.777, 5.341, 0.629], [2.518, 2.67, 0.629], [3.777, 8.902, 0.629], [2.518, 6.231, 0.629], [1.259, 1.78, 0.629], [0.0, 9.792, 0.629], [1.259, 5.341, 0.629], [0.0, 2.67, 0.629], [1.259, 8.902, 0.629], [0.0, 6.231, 0.629], [0.0, 3.561, 1.888], [3.777, 0.89, 1.888], [0.0, 7.121, 1.888], [3.777, 4.451, 1.888], [0.0, 0.0, 1.888], [3.777, 8.011, 1.888], [2.518, 3.561, 1.888], [1.259, 0.89, 1.888], [2.518, 7.121, 1.888], [1.259, 4.451, 1.888], [2.518, 0.0, 1.888], [1.259, 8.011, 1.888], [1.259, 5.341, 3.147], [0.0, 2.67, 3.147], [1.259, 8.902, 3.147], [0.0, 6.231, 3.147], [1.259, 1.78, 3.147], [0.0, 9.792, 3.147], [3.777, 5.341, 3.147], [2.518, 2.67, 3.147], [3.777, 8.902, 3.147], [2.518, 6.231, 3.147], [3.777, 1.78, 3.147], [2.518, 9.792, 3.147], [3.776, 8.012, 4.406], [1.262, 0.891, 4.406], [3.775, 4.453, 4.406], [3.778, 0.891, 4.406], [1.259, 8.013, 4.406], [5.038, -0.001, 4.409], [0.001, 7.121, 4.403], [5.034, 3.562, 4.402], [1.259, 4.451, 4.405], [2.516, 7.123, 4.404], [2.52, 0.001, 4.403], [2.518, 3.56, 4.407], [3.775, 8.903, 5.664], [1.261, 8.902, 5.662], [5.036, 9.791, 5.668], [5.034, 6.234, 5.662], [2.518, 9.795, 5.663], [3.777, 1.781, 5.662], [1.259, 5.342, 5.661], [0.001, 2.672, 5.662], [1.262, 1.782, 5.664], [2.518, 6.233, 5.661], [3.775, 5.343, 5.665], [2.52, 2.67, 5.664], [-0.0, 7.125, 6.923], [3.775, 0.892, 6.925], [-0.002, 0.006, 6.926], [2.52, 7.126, 6.921], [3.778, 8.009, 6.924], [1.26, 8.009, 6.925], [1.256, 0.89, 6.924], [2.516, 0.007, 6.925], [-0.0, 3.567, 6.926], [1.261, 4.451, 6.927], [2.519, 3.562, 6.929], [3.776, 4.454, 6.928], [3.778, 8.928, 8.146], [0.007, 6.218, 8.152], [0.002, 9.772, 8.15], [1.26, 8.921, 8.153], [2.519, 9.771, 8.15], [3.781, 1.795, 8.157], [2.516, 6.214, 8.147], [1.252, 1.8, 8.151], [-0.001, 2.656, 8.154], [1.259, 5.361, 8.153], [2.514, 2.644, 8.159], [3.782, 5.368, 8.16], [2.475, 6.842, 9.046], [3.834, 1.168, 9.057], [0.046, 6.818, 9.069], [1.224, 1.177, 9.054], [2.501, 3.269, 9.064], [3.768, 8.354, 9.079], [2.52, 10.35, 9.079], [3.789, 4.762, 9.074], [-0.002, 10.334, 9.088], [0.01, 3.251, 9.072], [1.244, 8.356, 9.09], [1.256, 4.77, 9.073], [2.547, 1.525, 11.462], [3.64, 6.774, 11.482], [0.638, 8.183, 12.489], [0.483, 2.849, 12.504], [0.512, 0.118, 12.487], [0.674, 5.448, 12.513], [3.09, 9.496, 13.515], [3.09, 4.147, 13.578], [1.937, 6.832, 14.476], [4.243, 1.458, 14.457], [1.715, 1.498, 14.511], [4.465, 6.824, 14.501], [0.567, 4.154, 15.586], [0.575, 9.495, 15.558], [3.044, 0.146, 16.514], [3.113, 5.491, 16.521], [3.058, 2.817, 16.518], [3.139, 8.163, 16.515], [0.558, 1.478, 17.541], [0.582, 6.831, 17.543], [4.346, 9.599, 18.558], [4.349, 4.095, 18.569], [1.828, 9.393, 18.569], [1.83, 4.214, 18.557], [3.102, 1.479, 19.583], [3.074, 6.832, 19.584], [0.525, 8.163, 20.613], [0.598, 2.817, 20.609], [0.62, 0.147, 20.613], [0.538, 5.492, 20.609], [3.092, 9.496, 21.568], [3.084, 4.155, 21.541]]}}, {"contact_face": "(110)", "contact_strains_percent": [-6.9, -6.9], "area_angstrom2": 35.9, "formula": "C104H16La10Rh18", "electron_barrier_eV": 3.43, "hole_barrier_eV": 1.87, "interface_energy_J_per_m2": 0.18, "k_mesh": [6, 4, 1], "largest_force_eV_per_angstrom": 0.222, "relaxation_settled": true, "thickest_mixed_layer_angstrom": 0.0, "contact_atoms": 28, "contact_atoms_over_3.6_angstrom_from_the_semiconductors": 26, "structure_from_the_learned_potential": {"lattice_angstrom": [[5.035, 0.0, 0.0], [0.0, 7.121, 0.0], [-2.498, -3.587, 34.522]], "species": ["La", "La", "Rh", "Rh", "Rh", "Rh", "Rh", "Rh", "La", "La", "H", "H", "H", "H", "H", "H", "H", "H", "C", "C", "C", "C", "C", "C", "C", "C", "C", "C", "C", "C", "C", "C", "C", "C", "C", "C", "C", "C", "C", "C", "C", "C", "C", "C", "C", "C", "C", "C", "C", "C", "C", "C", "C", "C", "C", "C", "C", "C", "C", "C", "C", "C", "C", "C", "C", "C", "C", "C", "C", "C", "C", "C", "C", "C", "C", "C", "C", "C", "C", "C", "C", "C", "C", "C", "C", "C", "C", "C", "C", "C", "C", "C", "C", "C", "C", "C", "C", "C", "C", "C", "C", "C", "C", "C", "C", "C", "C", "C", "C", "C", "C", "C", "C", "C", "C", "C", "C", "C", "C", "C", "C", "C", "H", "H", "H", "H", "H", "H", "H", "H", "La", "La", "Rh", "Rh", "Rh", "Rh", "Rh", "Rh", "La", "La", "Rh", "Rh", "Rh", "La", "La", "Rh", "Rh", "Rh"], "cartesian_positions_angstrom": [[1.365, 4.384, -14.89], [3.884, 2.383, -14.914], [0.123, 7.032, -14.82], [2.618, 7.031, -14.812], [3.89, 5.129, -13.425], [1.373, 1.758, -13.19], [1.366, 6.12, -12.543], [3.906, 2.842, -12.16], [3.881, 0.313, -11.851], [1.398, 3.864, -11.339], [1.256, 1.452, -9.085], [3.78, 5.007, -9.085], [2.502, 6.548, -9.081], [0.009, 6.541, -9.073], [3.772, 1.465, -9.072], [5.009, 2.961, -9.066], [2.562, 2.951, -9.052], [1.253, 5.088, -9.03], [5.033, 3.575, -8.152], [2.52, 3.578, -8.146], [1.254, 0.871, -8.151], [1.258, 4.428, -8.143], [3.772, 0.865, -8.149], [2.511, 0.017, -8.152], [5.033, 0.017, -8.148], [3.776, 4.43, -8.15], [1.261, 1.782, -6.92], [5.035, 2.662, -6.919], [3.776, 1.777, -6.919], [1.259, 5.342, -6.914], [3.778, 5.343, -6.918], [2.517, 6.224, -6.922], [5.037, 6.224, -6.92], [2.52, 2.663, -6.917], [3.778, 0.89, -5.659], [3.781, 4.45, -5.659], [5.036, -0.002, -5.663], [1.263, 0.887, -5.661], [1.26, 4.446, -5.661], [2.522, -0.003, -5.664], [5.037, 3.555, -5.665], [2.522, 3.557, -5.664], [3.777, 5.343, -4.405], [5.038, 6.229, -4.404], [3.778, 1.781, -4.404], [2.516, 6.229, -4.406], [1.26, 5.338, -4.407], [5.039, 2.67, -4.408], [2.518, 2.669, -4.404], [1.26, 1.778, -4.405], [0.0, 0.0, -3.147], [3.777, 4.451, -3.147], [0.0, 3.561, -3.147], [3.777, 0.89, -3.147], [2.518, 0.0, -3.147], [1.259, 4.451, -3.147], [2.518, 3.561, -3.147], [1.259, 0.89, -3.147], [1.259, 1.78, -1.888], [0.0, 6.231, -1.888], [1.259, 5.341, -1.888], [0.0, 2.67, -1.888], [3.777, 1.78, -1.888], [2.518, 6.231, -1.888], [3.777, 5.341, -1.888], [2.518, 2.67, -1.888], [2.518, 3.561, -0.629], [1.259, 0.89, -0.629], [2.518, 0.0, -0.629], [1.259, 4.451, -0.629], [0.0, 3.561, -0.629], [3.777, 0.89, -0.629], [0.0, 0.0, -0.629], [3.777, 4.451, -0.629], [3.777, 5.341, 0.629], [2.518, 2.67, 0.629], [3.777, 1.78, 0.629], [2.518, 6.231, 0.629], [1.259, 5.341, 0.629], [0.0, 2.67, 0.629], [1.259, 1.78, 0.629], [0.0, 6.231, 0.629], [0.0, 0.0, 1.888], [3.777, 4.451, 1.888], [0.0, 3.561, 1.888], [3.777, 0.89, 1.888], [2.518, 0.0, 1.888], [1.259, 4.451, 1.888], [2.518, 3.561, 1.888], [1.259, 0.89, 1.888], [1.259, 1.78, 3.147], [0.0, 6.231, 3.147], [1.259, 5.341, 3.147], [0.0, 2.67, 3.147], [3.777, 1.78, 3.147], [2.518, 6.231, 3.147], [3.777, 5.341, 3.147], [2.518, 2.67, 3.147], [2.522, 3.563, 4.404], [1.266, 0.89, 4.405], [3.783, 4.451, 4.41], [3.782, 0.889, 4.406], [1.265, 4.456, 4.411], [5.041, 7.12, 4.406], [5.042, 3.562, 4.404], [2.523, -0.004, 4.409], [1.258, 1.792, 5.659], [2.52, 2.667, 5.66], [3.777, 5.344, 5.669], [5.035, 2.671, 5.664], [5.034, 6.227, 5.662], [3.78, 1.786, 5.661], [1.259, 5.349, 5.67], [2.521, 6.227, 5.669], [1.263, 0.881, 6.887], [5.035, 3.582, 6.894], [2.521, 3.582, 6.887], [3.781, 0.872, 6.893], [3.778, 4.434, 6.901], [5.044, 0.023, 6.888], [1.26, 4.429, 6.893], [2.517, 0.024, 6.894], [3.776, 1.519, 7.787], [0.032, 6.52, 7.795], [2.5, 6.531, 7.807], [1.257, 5.032, 7.812], [1.264, 1.471, 7.812], [5.021, 2.992, 7.823], [2.528, 2.984, 7.812], [3.769, 5.026, 7.826], [3.934, 0.269, 10.175], [1.384, 3.834, 10.683], [1.414, 6.376, 10.968], [3.908, 2.52, 11.379], [3.921, 5.281, 12.008], [1.394, 1.533, 12.267], [2.66, 3.448, 13.637], [0.119, 3.436, 13.654], [1.386, 5.915, 13.727], [3.903, 0.792, 13.731], [1.395, 1.684, 15.182], [3.904, 5.124, 15.272], [0.134, 6.998, 16.669], [1.386, 4.361, 16.671], [3.906, 2.436, 16.681], [2.644, 6.994, 16.681], [3.909, 5.12, 18.07], [1.387, 1.69, 18.166]]}, "structure_relaxed_in_r2scan": {"lattice_angstrom": [[5.035, 0.0, 0.0], [0.0, 7.121, 0.0], [-2.494, -3.563, 34.772]], "species": ["La", "La", "Rh", "Rh", "Rh", "Rh", "Rh", "Rh", "La", "La", "H", "H", "H", "H", "H", "H", "H", "H", "C", "C", "C", "C", "C", "C", "C", "C", "C", "C", "C", "C", "C", "C", "C", "C", "C", "C", "C", "C", "C", "C", "C", "C", "C", "C", "C", "C", "C", "C", "C", "C", "C", "C", "C", "C", "C", "C", "C", "C", "C", "C", "C", "C", "C", "C", "C", "C", "C", "C", "C", "C", "C", "C", "C", "C", "C", "C", "C", "C", "C", "C", "C", "C", "C", "C", "C", "C", "C", "C", "C", "C", "C", "C", "C", "C", "C", "C", "C", "C", "C", "C", "C", "C", "C", "C", "C", "C", "C", "C", "C", "C", "C", "C", "C", "C", "C", "C", "C", "C", "C", "C", "C", "C", "H", "H", "H", "H", "H", "H", "H", "H", "La", "La", "Rh", "Rh", "Rh", "Rh", "Rh", "Rh", "La", "La", "Rh", "Rh", "Rh", "La", "La", "Rh", "Rh", "Rh"], "cartesian_positions_angstrom": [[1.368, 4.361, -15.138], [3.885, 2.368, -15.119], [0.104, 6.925, -14.954], [2.634, 6.927, -14.941], [3.887, 4.952, -13.557], [1.365, 1.736, -13.535], [1.362, 6.198, -12.601], [3.891, 2.701, -12.223], [3.88, 0.251, -11.948], [1.373, 3.942, -11.592], [1.255, 1.451, -9.081], [3.769, 5.017, -9.078], [2.505, 6.546, -9.082], [0.008, 6.55, -9.079], [3.774, 1.477, -9.069], [5.008, 2.982, -9.07], [2.531, 2.974, -9.065], [1.255, 5.058, -9.054], [5.027, 3.58, -8.151], [2.514, 3.581, -8.152], [1.255, 0.872, -8.154], [1.254, 4.431, -8.153], [3.773, 0.874, -8.153], [2.516, 0.017, -8.159], [5.03, 0.02, -8.156], [3.77, 4.436, -8.152], [1.256, 1.784, -6.925], [5.032, 2.667, -6.923], [3.771, 1.788, -6.924], [1.256, 5.344, -6.924], [3.772, 5.345, -6.926], [2.514, 6.231, -6.924], [5.033, 6.228, -6.927], [2.512, 2.671, -6.925], [3.772, 0.89, -5.665], [3.775, 4.451, -5.665], [5.033, -0.001, -5.666], [1.256, 0.893, -5.664], [1.256, 4.453, -5.662], [2.513, -0.0, -5.663], [5.035, 3.561, -5.663], [2.514, 3.561, -5.662], [3.774, 5.34, -4.406], [5.032, 6.232, -4.405], [3.775, 1.779, -4.406], [2.516, 6.231, -4.407], [1.256, 5.343, -4.404], [5.032, 2.671, -4.407], [2.517, 2.67, -4.404], [1.257, 1.781, -4.406], [0.0, 0.0, -3.147], [3.777, 4.451, -3.147], [0.0, 3.561, -3.147], [3.777, 0.89, -3.147], [2.518, 0.0, -3.147], [1.259, 4.451, -3.147], [2.518, 3.561, -3.147], [1.259, 0.89, -3.147], [1.259, 1.78, -1.888], [0.0, 6.231, -1.888], [1.259, 5.341, -1.888], [0.0, 2.67, -1.888], [3.777, 1.78, -1.888], [2.518, 6.231, -1.888], [3.777, 5.341, -1.888], [2.518, 2.67, -1.888], [2.518, 3.561, -0.629], [1.259, 0.89, -0.629], [2.518, 0.0, -0.629], [1.259, 4.451, -0.629], [0.0, 3.561, -0.629], [3.777, 0.89, -0.629], [0.0, 0.0, -0.629], [3.777, 4.451, -0.629], [3.777, 5.341, 0.629], [2.518, 2.67, 0.629], [3.777, 1.78, 0.629], [2.518, 6.231, 0.629], [1.259, 5.341, 0.629], [0.0, 2.67, 0.629], [1.259, 1.78, 0.629], [0.0, 6.231, 0.629], [0.0, 0.0, 1.888], [3.777, 4.451, 1.888], [0.0, 3.561, 1.888], [3.777, 0.89, 1.888], [2.518, 0.0, 1.888], [1.259, 4.451, 1.888], [2.518, 3.561, 1.888], [1.259, 0.89, 1.888], [1.259, 1.78, 3.147], [0.0, 6.231, 3.147], [1.259, 5.341, 3.147], [0.0, 2.67, 3.147], [3.777, 1.78, 3.147], [2.518, 6.231, 3.147], [3.777, 5.341, 3.147], [2.518, 2.67, 3.147], [2.522, 3.559, 4.405], [1.262, 0.889, 4.405], [3.781, 4.452, 4.405], [3.777, 0.888, 4.403], [1.263, 4.45, 4.404], [5.037, 7.124, 4.402], [5.039, 3.558, 4.406], [2.52, -0.001, 4.403], [1.26, 1.782, 5.667], [2.521, 2.662, 5.664], [3.779, 5.345, 5.665], [5.036, 2.665, 5.666], [5.039, 6.227, 5.659], [3.779, 1.777, 5.666], [1.263, 5.346, 5.664], [2.521, 6.228, 5.663], [1.262, 0.868, 6.891], [5.036, 3.582, 6.893], [2.522, 3.579, 6.891], [3.779, 0.865, 6.894], [3.778, 4.438, 6.896], [5.04, 0.015, 6.889], [1.263, 4.432, 6.894], [2.518, 0.014, 6.894], [3.776, 1.496, 7.793], [0.022, 6.531, 7.803], [2.497, 6.54, 7.815], [1.267, 5.035, 7.81], [1.263, 1.453, 7.815], [5.023, 2.992, 7.816], [2.537, 2.983, 7.811], [3.777, 5.014, 7.824], [3.909, 0.376, 10.323], [1.392, 3.807, 10.679], [1.394, 6.256, 10.956], [3.911, 2.632, 11.334], [3.91, 5.292, 12.265], [1.392, 1.387, 12.29], [2.644, 3.361, 13.675], [0.139, 3.362, 13.68], [1.392, 5.925, 13.85], [3.91, 0.794, 13.867], [1.393, 1.694, 15.338], [3.908, 5.099, 15.293], [0.131, 6.947, 16.748], [1.393, 4.36, 16.75], [3.91, 2.48, 16.747], [2.654, 6.949, 16.752], [3.912, 5.097, 18.204], [1.39, 1.699, 18.158]]}}], "notes_on_the_results": {"notes": ["the search could add or remove atoms at the chemical potentials given, as if from a reservoir, and the interface energy includes what that gained; had the two crystals been their only source, with pure elements left over, the same cells would give 0.53 J/m², or less if those elements reacted in turn"]}, "run_times": ["structure search with the learned potential PET-MAD, 3 runs (148 to 240 atoms): 668 to 2,161 s each on 16 vCPUs (AMD EPYC, Intel Xeon).", "r²SCAN relaxation in our DFT code, 3 runs (148 to 240 atoms): 279 to 691 s each on 16 vCPUs (AMD EPYC).", "r²SCAN single point in our DFT code, 3 runs (148 to 240 atoms): 209 to 1,358 s each on 16 vCPUs (AMD EPYC)."]}